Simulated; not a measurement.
{"formula": "WSe2", "space_group": "P6_3/mmc", "property": "an insulator's quasiparticle gap, with spin–orbit coupling", "method": {"name": "G₀W₀ with spin–orbit coupling, starting from the crystal as relaxed in r²SCAN+rVV10", "program": "dft", "run_in": "G₀W₀ with spin–orbit coupling", "as_run": ["G₀W₀ from r²SCAN, by the DFT code, on the structure that r²SCAN+rVV10 relaxed in the DFT code, with the screening's full dependence on frequency and without phonons. Each band edge is then moved as spin–orbit coupling moves it in r²SCAN."], "by_quantity": ["band gap, least direct gap: G₀W₀ from r²SCAN, plus r²SCAN's shift by spin–orbit coupling"], "in_general": "One step of many-body perturbation theory corrects the band edges, usually r²SCAN's. With elements beyond Ni, each then moves as spin–orbit coupling moves it in r²SCAN. Excitons and phonons are left out. On 23 heavy-atom crystals it missed measured gaps by 0.2 eV on average and 0.9 at worst, mostly too wide. Beyond those, CsF's was 0.8 too narrow. Copper's filled d levels make gaps about 1 eV too narrow, probably partly because our basis is incomplete. The DFT code calculates the quasiparticle levels, and r²SCAN's with and without the coupling. Our own scripts extrapolate the first in plane waves and k-points, interpolate them onto the crystal's denser bands, and add the coupling's effect.", "caveats": ["No parameter was fitted to measurement, but r²SCAN is G₀W₀'s usual start here because it came nearest to measured gaps in tests, which may have included this crystal."]}, "notes": ["G₀W₀ from r²SCAN, by the DFT code, on the structure that r²SCAN+rVV10 relaxed in the DFT code, with the screening's full dependence on frequency and without phonons. Each band edge is then moved as spin–orbit coupling moves it in r²SCAN."], "caution": "Some of these results are doubtful; see the notes after them.", "values": {"band_gap_by_G₀W₀_plus_r²SCAN's_shift_by_spin–orbit_coupling_in_eV": 1.39, "least_direct_gap_by_G₀W₀_plus_r²SCAN's_shift_by_spin–orbit_coupling_in_eV": 1.71, "excess_of_the_least_direct_gap_over_the_band_gap_by_G₀W₀_plus_r²SCAN's_shift_by_spin–orbit_coupling_in_eV": 0.32}, "structure": {"cell": {"a": 3.3, "c": 13.149}, "sites": [["W", "2c", "1/3", "2/3", 0.25], ["Se", "4f", "1/3", "2/3", 0.6233]], "relaxed_in": "r²SCAN+rVV10", "starting_structure": "a measured one from the Crystallography Open Database"}, "notes_on_the_results": {"notes": ["Band gap in G₀W₀, with spin–orbit coupling: 1.39 eV, indirect, from Γ to a point near k = (0.18, 0.18, 0). The least direct gap is 1.71 eV, at K. Here k is in the reciprocal axes of the conventional cell. Without the coupling the band gap is 1.47 eV. The steps and the error that follow are of that gap.", "In r²SCAN without rVV10, G₀W₀'s two edge states lie 1.14 eV apart. With bare exact exchange in place of r²SCAN's exchange and correlation they would lie 5.4 eV apart, so screening takes back 4.0 eV. The quasiparticles' weights Z are 0.76 at the top and 0.77 at the bottom.", "Convergence: 243 k-points, with the screening and the empty bands cut off at 100 eV, give an unconverged 1.38 eV. Extrapolating the mesh, from 98 and 243 points, changes that by 0.00 eV. Extrapolating the basis, by runs with harder PAW files and cutoffs of up to 260 eV on a coarser mesh, and by a remainder that is fitted to higher cutoffs in small cells, changes it by +0.09 eV. An edge lies between the mesh's points, where the correction is interpolated. The numerical error is about ±0.07 eV, mostly from the basis."], "on_the_method": {"caveats": ["An edge lies between the mesh's points, where the correction is interpolated. The numerical error is about ±0.07 eV, mostly from the basis."], "uncertainty_of_the_calculation": {"band gap": "0.07 eV"}}}, "run_times": {"this_calculation": ["G₀W₀@r²SCAN quasiparticle energies with their ground state, 5 runs (6 atoms): from 5 s (9 k-points, 328 bands, 100 eV screening cutoff) to 26 s (9 k-points, 1,240 bands, 260 eV screening cutoff) on 4 vCPUs (AMD EPYC), summing to 73 s.", "G₀W₀@r²SCAN quasiparticle energies with their ground state (6 atoms, 243 k-points, 328 bands, 100 eV screening cutoff): 14 s on 16 vCPUs (AMD EPYC).", "r²SCAN+rVV10 single point with band energies, 2 runs (6 atoms, 98 k-points): 4 s (bands at 3 k-points) and 14 s (bands at 37 k-points) on 4 vCPUs.", "r²SCAN single point, 2 runs (6 atoms): 4 s (363 k-points) and 6 s (98 k-points) on 4 vCPUs.", "r²SCAN single point with band energies, 3 runs (6 atoms, 98 k-points): from 4 s (bands at 27 k-points) to 9 s (bands at 70 k-points) on 4 vCPUs, summing to 17 s.", "r²SCAN+SOC single point with band energies (6 atoms, 98 k-points, with a search for the band edges over many further k-points): 5 s on 16 vCPUs (AMD EPYC).", "Together these used 13 vCPU-minutes."]}}